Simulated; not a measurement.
{"formula": "PtTi4S8", "space_group": "C2/m", "property": "optical response and colour of a metal", "method": {"name": "r²SCAN", "program": "dft", "known_error": "In our tests on 21 metals, its reflectance near 633 nm missed the measured one by 4 percentage points in the median, but by 19 to 28 in copper, TiN and AuAl₂, and in an earlier test by 38 in VN."}, "notes": ["The spectrum is that of independent particles, without local fields or spin–orbit coupling. The free electrons' damping isn't calculated, but taken as 0.1 eV. The transitions between bands are smeared by 0.1 eV, and their lifetimes, which would smooth peaks and dips, are left out.", "A reflectance is a flat surface's at normal incidence, and the colour is that of its mirror reflection in daylight. They and ε are means over polarisations. The film is free-standing and has that mean ε, and the sunlight is AM1.5G. The sphere is far smaller than the wavelength, and a value for a range is a mean over photon energy. The dip is the lowest clear local minimum from 390 to 750 nm, and its place is only rough.", "The lowest plasmon is taken as the first energy at which ε₁ rises through zero with an ε₂ under 2, or under 5 if that zero is sharp. The strongest peak of energy loss can lie far higher."], "values": {"unscreened_plasma_energy_of_free_electrons_eV": 1.95, "least_unscreened_plasma_energy_over_polarisations_eV": 1.59, "polarisation_of_plasmon_and_onset": "in the direction in which the crystal conducts best", "lowest_plasmon_eV": 7.77, "interband_onset_eV": null, "reflectance_percent": {"450 nm": 34, "550 nm": 34, "633 nm": 40, "650 nm": 40}, "permittivity_at_633_nm": {"ε1": 3.6, "ε2": 11}, "dip_in_reflectance": {"wavelength_nm": 500, "reflectance_percent": 31}, "interband_ε2": {"0.5 eV": 33, "0.75 eV": 30, "1 eV": 26, "1.25 eV": 14, "1.5 eV": 11, "2 eV": 11, "3 eV": 9.0, "5 eV": 9.0}, "colour_CIELAB": {"L*": 66, "a*": 6, "b*": 3, "C*": 7}, "sunlight_absorbed_by_an_opaque_piece_percent": 57, "daylight_through_a_10_nm_film_percent": 44, "width_of_hyperbolic_range_eV": 0.0, "absorption_of_a_small_sphere_in_water_um2_per_um3": {"400 to 700 nm": 16, "700 to 1350 nm": 8.4}, "mean_interband_ε2_from_800_to_2500_nm": 23}, "structure": {"cell": {"a": 11.62, "b": 6.881, "c": 8.194, "beta": 133.85}, "sites": [["Pt", "2a", 0, 0, 0], ["Ti", "4h", 0, 0.2598, 0.5], ["Ti", "4i", 0.2606, 0, 0.0036], ["S", "4i", 0.0308, 0, 0.3284], ["S", "4i", 0.4592, 0, 0.6686], ["S", "8j", 0.212, 0.2477, 0.1713]], "relaxed_in": "r²SCAN", "starting_structure": "a guess, made by putting other elements into another crystal's structure, and relaxing or resizing it with learned potentials"}, "ground_state": {"method": "r²SCAN", "program": "dft", "energy_above_hull_meV_per_atom": 37, "magnetic_order": "none"}, "notes_on_the_results": {"notes": ["The free electrons' plasma energy is 1.95 eV (2.4 along c, 1.7 perpendicular to the bc plane and 1.6 along b). The plasmon is given for light polarised in the direction in which the crystal conducts best. That polarisation's ε₁ first rises through zero at 1.24 eV, but with an ε₂ of 13 that is too damped to count as a plasmon. The lowest zero that is sharp, or has little loss, is the plasmon at 7.77 eV.", "Up to 8 eV, the mean ε₂ of the transitions between bands has a local peak of 9.7 at 4.8 eV. For light polarised in the direction in which the crystal conducts best, the ε₂ of the transitions between bands is already over 1 at 0.3 eV, the lowest energy that is looked at, so no onset is given. A clear window, in which it stays under 1 just above the plasmon, is looked for only where the plasmon lies under 5 eV.", "At 633 nm, depending on the polarisation, the reflectance runs from 39 to 42%, a contrast of 3 points.", "Between 0.5 and 5 eV, a small sphere of it in water absorbs with its most prominent peak at 3.52 eV, where its cross-section for each volume is 29 μm² per μm³ and ε is 1.9 + 7.2i for the polarisation that absorbs most. By 5 eV that cross-section has risen further, to 49. The sphere's plasmon needs ε₁ near −3.5 and a small ε₂.", "From 0.3 eV, the lowest energy that is looked at, to 1.02 eV, ε₁ is negative for one polarisation and positive for another, and that is the widest of several such stretches. But to count as hyperbolic it has to be larger in size than ε₂ in both, and no such range is 0.05 eV wide. Within that stretch it comes nearest at 0.32 eV, where ε is −29 + 69i at 16° from c and 19 + 44i along b."]}, "run_times": {"this_property": ["r²SCAN single point with independent-particle optics (13 atoms, 256 k-points, 154 bands, k·p interpolation between the k-points): 57 s on 16 vCPUs (AMD EPYC)."]}}